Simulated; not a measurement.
{"formula": "Sr6CaMn4O13", "space_group": "P2_1", "property": "magnetic ordering temperature, exchange couplings and magnons", "method": {"name": "r²SCAN linear response, with a classical Monte Carlo", "program": "The DFT code and UppASD 6.0.2"}, "notes": ["The spins are turned slightly, with all the electrons free to relax, and the energy is mapped on E = −Σ J e·e over pairs of unit vectors, so a positive J favours parallel spins.", "The magnons are from linear spin-wave theory without anisotropy.", "The response leaves out the U with which the crystal was relaxed.", "The Curie–Weiss temperature is much rougher than an ordering temperature, and can have the wrong sign where couplings compete.", "A coupling's neighbours are the number of such pairs that an atom of its first site has, on average.", "With the same couplings, quantum spins S would have mean-field and Curie–Weiss temperatures (S + 1)/S times as large as these classical ones.", "An element's sites are numbered as they come in the structure.", "The remaining notes are on the crystal's structure and ground state.", "In our tests on oxides, the gap in r²SCAN with a U missed measured ones by 0.5 eV on average, and was about as often too wide as too narrow.", "r²SCAN+U can choose the wrong magnetic order, or give one to a crystal that really has none."], "structure": {"cell": {"a": 6.817, "b": 9.744, "c": 9.989, "beta": 93.94}, "sites": [["Sr", "2a", 0.002, 0, 0.2502], ["Sr", "2a", 0.1619, 0.8598, 0.551], ["Sr", "2a", 0.1642, 0.6413, 0.054], ["Sr", "2a", 0.3339, 0.988, 0.9127], ["Sr", "2a", 0.3369, 0.514, 0.4147], ["Sr", "2a", 0.4925, 0.6758, 0.786], ["Ca", "2a", 0.4946, 0.8207, 0.2912], ["Mn", "2a", 0.0738, 0.1683, 0.676], ["Mn", "2a", 0.078, 0.3346, 0.1726], ["Mn", "2a", 0.272, 0.3209, 0.9654], ["Mn", "2a", 0.2725, 0.1759, 0.4722], ["O", "2a", -0.0006, 0.0013, 0.7512], ["O", "2a", 0.0063, 0.1079, 0.4786], ["O", "2a", 0.0077, 0.3928, 0.9759], ["O", "2a", 0.1599, 0.7532, 0.795], ["O", "2a", 0.1694, 0.7483, 0.2952], ["O", "2a", 0.1758, 0.1713, 0.082], ["O", "2a", 0.1779, 0.3291, 0.585], ["O", "2a", 0.3416, 0.4087, 0.1638], ["O", "2a", 0.3408, 0.0967, 0.6698], ["O", "2a", 0.3525, 0.0229, 0.376], ["O", "2a", 0.3501, 0.4653, 0.8611], ["O", "2a", 0.4941, 0.7271, 0.0561], ["O", "2a", 0.4918, 0.769, 0.5452]], "relaxed_in": "r²SCAN+U (U = 1.7 eV on Mn)", "starting_structure": "a calculated one from the Materials Project"}, "values": {"neel_temperature_K": 184, "mean_field_temperature_K": 525, "curie_weiss_temperature_K": -550, "model_keeps_the_order": true, "magnon_bandwidth_meV": 78, "fastest_magnon_speed_km_per_s": 23, "slowest_magnon_speed_km_per_s": 6.7, "mean_spins_with_what_they_induce_μB": {"Mn1": 3.79, "Mn2": 3.79, "Mn3": 3.82, "Mn4": 3.82}, "chief_couplings": [{"pair": "Mn1–Mn4", "distance_Å": 2.52, "neighbours": 1, "spins": "opposed", "J_meV": -56.4}, {"pair": "Mn1–Mn4", "distance_Å": 5.7, "neighbours": 1, "spins": "opposed", "J_meV": -0.8}, {"pair": "Mn2–Mn3", "distance_Å": 2.54, "neighbours": 1, "spins": "opposed", "J_meV": -55.0}, {"pair": "Mn1–Mn3", "distance_Å": 3.44, "neighbours": 1, "spins": "opposed", "J_meV": -64.5}, {"pair": "Mn2–Mn4", "distance_Å": 3.54, "neighbours": 1, "spins": "opposed", "J_meV": -59.0}, {"pair": "Mn1–Mn2", "distance_Å": 3.76, "neighbours": 1, "spins": "opposed", "J_meV": -37.7}, {"pair": "Mn1–Mn2", "distance_Å": 5.22, "neighbours": 1, "spins": "parallel", "J_meV": -1.7}]}, "ground_state": {"method": "r²SCAN+U", "program": "dft", "energy_above_hull_meV_per_atom": 24, "magnetic_order": "antiferromagnetic"}, "notes_on_the_results": {"notes": ["In this calculation it is an insulator.", "All of one atom's couplings add up to: Mn1 +155, Mn2 +148, Mn3 +119, Mn4 +115 meV. In such a sum each counts as positive where it favours this order. The model fades them out between 7 and 14 Å, and each sum is of the faded ones, though the chief couplings are given whole. In the model, parallel spins lie 138 meV per spin above this order, with the structure held.", "In the model this order is stable against every small turn, so no spiral, canting or other order lies lower.", "The response is on a k-mesh of 36 points, with a smearing of 0.05 eV.", "For Cr, Mn, Fe and Ni, r²SCAN's couplings are usually too strong (judging by Alaei et al., arXiv:2504.15764). Classical spins order too low, which partly hides that in the temperature."]}, "run_times": {"this_property": ["r²SCAN single point (48 atoms, 24 k-points, spin-polarised, light settings): 91 s on 16 vCPUs (AMD EPYC).", "r²SCAN single point with exchange couplings (48 atoms, 36 k-points, spin-polarised): 28 min on 16 vCPUs (Intel Xeon).", "UppASD, classical Heisenberg Monte Carlo temperature scan with the model's ground state and spin waves (8 spins and 548 couplings per cell, supercells of some thousands of spins): 1.7 min on 2 vCPUs (AMD EPYC).", "Together these used 8.0 vCPU-hours."]}}